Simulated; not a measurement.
{"formula": "Ra2MgPuO6", "space_group": "Fm-3m", "property": "refractive index and optical absorption", "method": {"name": "r²SCAN by independent particles, moved to HSE06's gap, without excitons, local fields, phonons or spin–orbit coupling", "program": "dft", "known_error": "We have no test on magnets, and in our tests on 54 other crystals with direct gaps over 1.2 eV, it missed the refractive index measured below the gap by 3% on average."}, "notes": ["Spin–orbit coupling, which is left out, splits a partly filled f shell, and may change the gap and this spectrum markedly.", "The onsets share the error of HSE06's gap. We have no test on such magnets, and in our tests on four magnetic dioxides of actinides HSE06 missed the measured gap by 0.3 eV on average.", "The remaining notes are on the crystal's structure and ground state.", "Nearly all the compounds of Ra from which the hull is built are copies of like elements' compounds, so a missing competing phase is likelier than usual.", "A partly filled 5f shell has several states in r²SCAN, and a calculation can end in one that is up to 0.1 eV per atom above the lowest, with another gap and another ranking of the magnetic orders.", "r²SCAN puts the filled 5f levels of plutonium too high and the empty ones too low, so the real gap may be much wider than r²SCAN's, as it was by 1.5 to 2 eV in our tests of three dioxides.", "With spin–orbit coupling a gap in r²SCAN is usually too narrow, so it needn't be nearer the real one than the gap without.", "r²SCAN can choose the wrong magnetic order, or give one to a crystal that really has none."], "caution": "Some of these results are doubtful; see the notes after them.", "structure": {"cell": {"a": 8.463}, "sites": [["Ra", "8c", 0.25, 0.25, 0.25], ["Mg", "4a", 0, 0, 0], ["Pu", "4b", 0.5, 0.5, 0.5], ["O", "24e", 0.2547, 0, 0]], "relaxed_in": "r²SCAN", "starting_structure": "a guess, made by putting other elements into another crystal's structure, with its cell estimated from like compounds, by learned potentials and a fit to DFT's volumes"}, "values": {"refractive_index_at_long_wavelengths": 2.07, "electronic_permittivity": 4.29, "refractive_index_at_589_nm": 2.14, "abbe_number": null, "onset_of_direct_absorption_at_1_per_μm_eV": 2.81, "onset_above_band_gap_eV": 0.1, "onset_of_direct_absorption_at_10_per_μm_eV": 3.93, "direct_absorption_at_589_nm_per_μm": 0, "efficiency_of_an_ideal_solar_cell_0.5_μm_thick_by_direct_absorption_percent": 4.7}, "ground_state": {"method": "r²SCAN", "program": "dft", "energy_above_hull_meV_per_atom": 0, "magnetic_order": "antiferromagnetic", "kind_of_order_is_decided_in_this_method": false}, "notes_on_the_results": {"notes": ["Every transition is moved up by 1.88 eV, which makes the least direct gap 2.71 eV, as in HSE06. That is also its band gap, to within 0.02 eV.", "The transition across r²SCAN's least direct gap is forbidden or nearly so: its Kane energy 2|p|²/m is under 0.01 eV. No transition at that point up to 3.0 eV higher has a mean Kane energy of 1 eV.", "Some polarisation reaches 1 per μm at 2.78 eV, but from 3.01 to 3.29 eV none does, and only at 3.71 eV do they all. In between, the strongest absorption falls back to 0.00 per μm, at 3.13 eV.", "Up to 10 eV, the mean ε₂, smoothed by 0.1 eV, has 6 peaks, of which the lowest in energy and the most prominent are 0.24 at 2.9 eV, 1.9 at 4.6 eV, 4.6 at 6.5 eV and 4.7 at 7.4 eV.", "The mean index rises by 0.0606 from 656 to 486 nm, for an Abbe number of 18.8, which doesn't count, since the crystal absorbs at or near those wavelengths.", "Sunlight (AM1.5G) offers 4.0 mA/cm² above the band gap of 2.70 eV, of which a film 500 nm thick on a mirror, with no reflection at its front, absorbs 2.1. With only the radiative loss of a perfect absorber with that gap, a film's efficiency would be 4.7%. That is as uncertain as the absorption near the edge.", "The shift exceeds the gap that it corrects, so the strength of the absorption near the edge is uncertain. Where that absorption is strong, the index is uncertain too, even at long wavelengths. In a magnet one shift for all transitions is crude, and those within an ion's own shell, which colour many such crystals, are missing. Its magnetic order, with its orbitals, has less symmetry than the given structure, and so adds to any difference between polarisations. Domains, or warmth, would average that part out. With Pu, spin–orbit coupling could lower the edge by anything from almost nothing to about 1.2 eV, and no value from this spectrum is corrected for that. If p, d or f levels of Pu form a band edge, spin–orbit coupling mixes them, which can brighten a weak or forbidden transition, though not one that parity forbids, and can shrink the spread between polarisations. r²SCAN misplaces the f levels of Pu, so the transitions from or to them are unreliable.", "The order of its spins splits polarisations that the given structure makes alike, so the spread of the onsets is unsure, and the birefringence may owe something to that order.", "A weaker band lies below the main absorption, and the onset at 1 per μm may be either's.", "The remaining notes are on the crystal's structure and ground state.", "The ground state's moments on plutonium are the spins alone, without the orbital moments that spin–orbit coupling brings. The real moments on plutonium, and their order, may be quite different, or they may vanish.", "The magnetic order is undecided, since the lowest states are too close to rank with confidence.", "The gap depends on the order: in r²SCAN and on the same k-points, another state, with a net moment of 2.0 μB per formula unit, has a gap that is 0.10 eV narrower.", "In its magnetic order, a distortion strains the crystal by up to 0.4%, which is averaged out in the structure that is given."]}, "run_times": {"this_property": ["HSE06 single point with band energies, 2 runs (20 atoms, 25 k-points, bands at 3 k-points, spin-polarised): 8.0 to 10 min each on 32 vCPUs (Intel Xeon).", "PBEsol+U single point, 2 runs (20 atoms, 16 k-points, spin-polarised): 14 to 44 s each on 4 vCPUs (Intel Xeon).", "PBEsol+U search for the lowest filling of the orbitals (20 atoms, 16 k-points, spin-polarised, light settings): 10 min on 4 vCPUs (Intel Xeon).", "r²SCAN single point with independent-particle optics, 2 runs (20 atoms, 196 k-points, spin-polarised): 37 s (1 k-point for the optics, 71 empty bands) and 36 min (108 empty bands, k·p interpolation between the k-points) on 16 vCPUs (Intel Xeon).", "Together these used 20 vCPU-hours."]}}